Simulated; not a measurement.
{"formula": "KMgPO4·H2O", "space_group": "Pmn2_1", "property": "Seebeck coefficient against doping and temperature", "of": {"carriers": "electrons"}, "method": {"name": "Boltzmann equation at a constant relaxation time, on HSE06's bands with spin–orbit coupling, as our own script fitted them to its levels and r²SCAN's", "program": "The DFT code and BoltzTraP2 26.3.1", "known_error": "In our only tests with gaps over 1 eV in r²SCAN, on three oxides and TiCoSb, whose gaps reach 2.2 eV, it fell short of all 14 measured coefficients, typically by a third. Our checks add no k-points between the lines that a note describes, so a value can occasionally be off by several times what they show, above all where many bands cross near an edge, as in a supercell."}, "notes": ["Each mass is that of one parabolic band with as many electrons and the same conductivity or Seebeck coefficient.", "The values without an axis are for grains of all orientations side by side.", "While one sign of carrier conducts, the coefficient depends on how the relaxation time changes with energy, and not on its length. The second set of values has scattering in proportion to the density of states, which in doped crystals missed measurements by more, nearly always falling short, and sometimes had the wrong sign.", "The highest power factor is sought among the dopings of 10¹⁷ to 10²¹ per cm³ that give the coefficient the carriers' own sign, and leave the Fermi level within 0.5 eV of the gap.", "Doping only moves the Fermi level in the static crystal's bands, which is crude at 10²¹ per cm³. Phonon drag and polarons are left out, and whether the crystal can be so doped or so heated isn't calculated.", "The remaining notes are on the crystal's structure and ground state.", "The gap in r²SCAN is typically 20 to 30% too narrow, by our tests."], "values": {"net_doping_per_cm3": [1e+18, 1e+19, 1e+20, 1e+21], "seebeck_coefficient_microvolt_per_K": {"300 K": [-397, -207, -65, null], "600 K": [-488, -292, -119, null], "900 K": [-541, -344, -161, null]}, "seebeck_coefficient_with_scattering_by_density_of_states_microvolt_per_K": {"300 K": [-354, -167, -43, null], "600 K": [-442, -248, -85, null], "900 K": [-493, -297, -120, null]}, "seebeck_coefficient_by_axis_microvolt_per_K": {"a": {"300 K": [null, -207, -66, null], "600 K": [-488, -292, -120, null], "900 K": [-541, -344, -161, null]}, "b": {"300 K": [-397, -207, -65, null], "600 K": [-487, -292, -119, null], "900 K": [-541, -344, -161, null]}, "c": {"300 K": [-397, -207, -65, null], "600 K": [-487, -292, -119, null], "900 K": [-540, -344, -160, null]}}, "conductivity_over_relaxation_time_1e18_per_ohm_m_s": {"300 K": [0.059, 0.58, 5.7, null], "600 K": [0.058, 0.57, 5.6, null], "900 K": [0.056, 0.56, 5.5, null]}, "conductivity_over_relaxation_time_by_axis_1e18_per_ohm_m_s": {"a": {"300 K": [null, 0.6, 5.8, null], "600 K": [0.059, 0.59, 5.8, null], "900 K": [0.058, 0.58, 5.7, null]}, "b": {"300 K": [0.058, 0.57, 5.5, null], "600 K": [0.056, 0.56, 5.5, null], "900 K": [0.055, 0.55, 5.4, null]}, "c": {"300 K": [0.059, 0.58, 5.6, null], "600 K": [0.057, 0.57, 5.6, null], "900 K": [0.056, 0.56, 5.5, null]}}, "fermi_level_above_the_conduction_band_bottom_eV": {"300 K": [-0.05, 0.02, 0.16, null], "600 K": [-0.16, -0.04, 0.15, null], "900 K": [-0.29, -0.11, 0.12, null]}, "conductivity_mass_in_electron_masses": {"300 K": [0.48, 0.48, 0.5, null], "600 K": [0.49, 0.49, 0.5, null], "900 K": [0.5, 0.5, 0.51, null]}, "seebeck_mass_in_electron_masses": {"300 K": [0.47, 0.47, 0.48, null], "600 K": [0.48, 0.48, 0.48, null], "900 K": [0.48, 0.48, 0.48, null]}, "highest_power_factor_over_relaxation_time_1e10_W_per_m_K2_s": {"300 K": 2.9, "600 K": 8.0, "900 K": 15}, "doping_at_that_power_factor_per_cm3": {"300 K": 3e+19, "600 K": 8e+19, "900 K": 1e+20}, "seebeck_coefficient_at_that_power_factor_microvolt_per_K": {"300 K": -133, "600 K": -132, "900 K": -135}, "gap_of_these_bands_eV": 6.95}, "structure": {"cell": {"a": 5.575, "b": 8.227, "c": 4.753}, "sites": [["K", "2a", 0, 0.0414, 0], ["Mg", "2a", 0, 0.4831, 0.1261], ["H", "4b", 0.1394, 0.3017, 0.5499], ["P", "2a", 0, 0.7105, 0.5575], ["O", "2a", 0, 0.2887, 0.4278], ["O", "2a", 0, 0.6798, 0.8748], ["O", "2a", 0, 0.8915, 0.4952], ["O", "4b", 0.2204, 0.6239, 0.4174]], "relaxed_in": "r²SCAN", "starting_structure": "a measured one from the Crystallography Open Database"}, "ground_state": {"method": "r²SCAN", "program": "dft", "energy_above_hull_meV_per_atom": 0, "magnetic_order": "none"}, "notes_on_the_results": {"notes": ["The bands are r²SCAN's, corrected by a fit to HSE06's own levels at 39 k-points. Near the edges the fit misses a point that is left out of it by about 1 meV, on average.", "The bands have a gap of 6.95 eV, against a gap of 5.85 eV in r²SCAN with spin–orbit coupling.", "Within 0.3 eV of their bottom, the conduction bands have minima at Γ (one valley).", "The sums count the calculated bands' states within 1.2 eV of the band edges, with BoltzTraP2's limit on the Fermi function's argument (fd._FD_XMAX) set to 60. For the second set, our script finds the mean squared velocity at each energy in bins of 0.005 meV, on up to eight randomly shifted k-meshes.", "BoltzTraP2 interpolated the bands from 386 k-points that symmetry leaves distinct, and misses further points near the edges by about 1 meV. The crystal's lattice planes lie up to 8.2 Å apart, so each k-point near a band edge was put on a line of 12 across the zone, at right angles to those planes. As a check, the sums were repeated with lines of half as many, and with a Fourier series that is smoother from one line to the next, each time with other random shifts. That changes the given tables of Seebeck coefficients and conductivities by 5% or less, with a coefficient's size taken as at least 86 μV/K and at most 500. Any that it changes by over 5%, or doesn't give, is null, as is an axis's coefficient wherever its conductivity is. So is any mass or power factor that rests on one, or itself changes by over 10%, or whose best doping isn't settled.", "A Seebeck coefficient is also null where the Fermi level would lie over 0.5 eV beyond the gap, which wasn't calculated."]}, "run_times": {"this_property": ["r²SCAN+SOC single point with band energies, 5 runs (20 atoms, 48 k-points): from 12 s (bands at 8 k-points) to 38 s (bands at 98 k-points) on 16 vCPUs (AMD EPYC), summing to 1.7 min.", "Gaussian-process model of a hybrid's correction to the bands, 3 runs: 1 to 2 s each on 4 vCPUs (AMD EPYC), summing to 5 s.", "HSE06+SOC single point with band energies, 2 runs (20 atoms, 18 k-points, light settings): 2.3 min (bands at 18 k-points) and 2.7 min (bands at 13 k-points) on 16 vCPUs.", "r²SCAN+SOC single point with band energies, 2 runs (20 atoms, 48 k-points): 53 s (bands at 130 k-points) and 1.8 min (bands at 129 k-points) on 16 vCPUs (Intel Xeon).", "BoltzTraP2, band interpolation and Boltzmann transport, 3 runs (20 atoms, 20 bands): from 20 s to 33 s (both of those: 386 irreducible k-points) on 4 vCPUs (AMD EPYC), summing to 81 s.", "BoltzTraP2, band interpolation and search for valleys (20 atoms, 20 bands, 133 irreducible k-points): 5 s on 4 vCPUs (AMD EPYC).", "Together these used 2.6 vCPU-hours."]}}